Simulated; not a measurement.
{"formula": "Ni5(TeO3)4Cl2", "space_group": "C2/c", "property": "Bader charges", "method": {"name": "r²SCAN+U+rVV10 (U = 2.4 eV on Ni), with Bader's analysis of the density", "program": "our DFT code", "known_error": "In our tests on over 100 crystals, our DFT code's and VASP's mean charges of an element differed by 0.01 e in the median, and by about 0.3 e at most, in perchlorates, where our DFT code's match a calculation with all the electrons."}, "notes": ["A Bader charge is not an oxidation state: in a salt it's usually smaller, and in an alloy it also counts how the atoms share the space.", "Our own script averages the atoms' charges, and gives any maximum of the density on a bond between two like atoms of a non-metal or metalloid to those atoms.", "The values leave out spin–orbit coupling.", "The remaining notes are on the crystal's structure and ground state.", "In our tests on oxides of divalent Mn or Ni, the gap in r²SCAN with a U was mostly too narrow, by up to 1.8 eV.", "r²SCAN+U+rVV10 can choose the wrong magnetic order, or give one to a crystal that really has none."], "values": {"mean_charges_e": {"Ni": 1.36, "Te": 2.34, "Cl": -0.7, "O": -1.23}, "mean_basin_volumes_Å3": {"Ni": 9.3, "Te": 19.8, "Cl": 28.4, "O": 12.7}}, "structure": {"cell": {"a": 19.303, "b": 5.229, "c": 16.206, "beta": 124.87}, "sites": [["Ni", "4e", 0, 0.2402, 0.25], ["Ni", "8f", 0.0087, 0.2196, 0.6211], ["Ni", "8f", 0.0909, 0.2139, 0.4723], ["Te", "8f", 0.1279, 0.3202, 0.1384], ["Te", "8f", 0.1501, 0.2908, 0.8793], ["Cl", "8f", 0.2394, 0.3047, 0.5949], ["O", "8f", 0.0414, 0.1661, 0.144], ["O", "8f", 0.0655, 0.4908, 0.3688], ["O", "8f", 0.0713, 0.3786, 0.5689], ["O", "8f", 0.0776, 0.0132, 0.8544], ["O", "8f", 0.0977, 0.1481, 0.0196], ["O", "8f", 0.117, 0.3382, 0.749]], "relaxed_in": "r²SCAN+U+rVV10 (U = 2.4 eV on Ni)", "starting_structure": "a measured one from the Crystallography Open Database"}, "ground_state": {"method": "r²SCAN+U+rVV10", "program": "our DFT code", "energy_above_hull_meV_per_atom": 11, "magnetic_order": "antiferromagnetic"}, "run_times": {"this_property": ["Our DFT code, r²SCAN+U+rVV10 single point with Bader charges (46 atoms, 81 k-points, spin-polarised): 4.8 min on 16 vCPUs (AMD EPYC)."]}}